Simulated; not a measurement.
{"formula": "Cs2PaU2S6", "space_group": "C2/m", "property": "refractive index and optical absorption", "method": {"name": "r²SCAN+rVV10 by independent particles, moved to HSE06's gap, without excitons, local fields, phonons or spin–orbit coupling", "program": "dft", "known_error": "In our test on PbTe, whose gap spin–orbit coupling nearly closes, this method falsely made it a solar cell of 28% efficiency."}, "notes": ["Spin–orbit coupling, which is left out, splits a partly filled f shell, and may change the gap and this spectrum markedly.", "The onsets share the error of HSE06's gap. We have no test on such magnets, and in our tests on four magnetic dioxides of actinides HSE06 missed the measured gap by 0.3 eV on average.", "Coordinates of k are in the reciprocal axes of the conventional cell.", "The remaining notes are on the crystal's structure and ground state.", "Few compounds of Pa have been made, so a missing competing phase is likelier than usual.", "A partly filled 5f shell has several states in r²SCAN, and a calculation can end in one that is up to 0.1 eV per atom above the lowest, with another gap and another ranking of the magnetic orders.", "The ground state's moments on protactinium and uranium are the spins alone, without the orbital moments that spin–orbit coupling brings. The real moments on protactinium and uranium, and their order, may be quite different, or they may vanish.", "r²SCAN puts the filled 5f levels of protactinium and uranium too high and the empty ones too low, so the real gap may be much wider than r²SCAN's.", "The ground state's two gaps alone don't show whether spin–orbit coupling has inverted the bands.", "With spin–orbit coupling a gap in r²SCAN+rVV10 is usually too narrow, unless the bands are inverted, so it needn't be nearer the real one than the gap without.", "r²SCAN+rVV10 can choose the wrong magnetic order, or give one to a crystal that really has none."], "caution": "Some of these results are doubtful; see the notes after them.", "structure": {"cell": {"a": 7.07, "b": 12.209, "c": 8.559, "beta": 105.98}, "sites": [["Cs", "4g", 0, 0.1681, 0], ["Pa", "2c", 0, 0, 0.5], ["U", "4h", 0, 0.3343, 0.5], ["S", "4i", 0.2641, 0, 0.3166], ["S", "8j", 0.224, 0.164, 0.6824]], "relaxed_in": "r²SCAN+rVV10", "starting_structure": "a calculated one from the Alexandria database"}, "values": {"refractive_index_at_long_wavelengths": 2.96, "electronic_permittivity": 8.76, "refractive_index_at_589_nm": 1.98, "refractive_index_at_589_nm_by_polarisation": {"along b": 1.83, "at 6° from a": 1.91, "nearly perpendicular to the ab plane": 2.23}, "birefringence_at_long_wavelengths": 1.137, "birefringence_at_589_nm": 0.401, "abbe_number": null, "onset_of_direct_absorption_at_1_per_μm_eV": 0.86, "onset_above_band_gap_eV": 0.02, "onset_of_direct_absorption_at_10_per_μm_eV": 0.99, "direct_absorption_at_589_nm_per_μm": 12, "efficiency_of_an_ideal_solar_cell_0.5_μm_thick_by_direct_absorption_percent": 26.9}, "ground_state": {"method": "r²SCAN+rVV10", "program": "dft", "energy_above_hull_meV_per_atom": 22, "magnetic_order": "ferromagnetic", "kind_of_order_is_decided_in_this_method": false}, "notes_on_the_results": {"notes": ["Spin–orbit coupling takes much of r²SCAN+rVV10's gap, so this spectrum, which lacks it, may be far from the real one.", "Every transition is moved up by 0.58 eV, which makes the least direct gap 0.85 eV, as in HSE06. That is also its band gap.", "The transition across r²SCAN+rVV10's least direct gap, at a point near k = (0.03, 1, −0.03), is weak: its Kane energy 2|p|²/m is 0.28 eV, as a mean over polarisations. That is summed over the 3 transitions within about 0.03 eV of the lowest. The first transition at that point whose mean Kane energy is 1 eV or more lies 2.96 eV higher.", "Some polarisation reaches 1 per μm at 0.85 eV, and at 0.97 eV all of them do, a spread of 0.12 eV. The first polarisation lies along b and the last perpendicular to the ab plane, 90° apart.", "Up to 8 eV, the mean ε₂, smoothed by 0.1 eV, has peaks of 12 at 1.2 eV, 1.9 at 2.4 eV and 4.7 at 4.5 eV.", "Light of 589 nm lies above the direct gap, so the index there is the real part of a complex one, which we haven't tested and which can change fast with the wavelength. The mean index rises by 0.1657 from 656 to 486 nm, for an Abbe number of 5.8, which doesn't count, since the crystal absorbs at or near those wavelengths.", "Sunlight (AM1.5G) offers 52.3 mA/cm² above the band gap of 0.85 eV, of which a film 500 nm thick on a mirror, with no reflection at its front, absorbs 52.0. With only the radiative loss of a perfect absorber with that gap, a film's efficiency would be 26.9%. That is as uncertain as the absorption near the edge.", "The shift exceeds the gap that it corrects, so the strength of the absorption near the edge is uncertain. Where that absorption is strong, the index is uncertain too, even at long wavelengths. In a magnet one shift for all transitions is crude, and those within an ion's own shell, which colour many such crystals, are missing. With Pa and uranium, spin–orbit coupling could lower the edge by anything from almost nothing to about 1.2 eV, and no value from this spectrum is corrected for that. If p, d or f levels of Pa and uranium form a band edge, spin–orbit coupling mixes them, which can brighten a weak or forbidden transition, though not one that parity forbids, and can shrink the spread between polarisations. r²SCAN+rVV10 misplaces the f levels of Pa and uranium, so the transitions from or to them are unreliable.", "The remaining notes are on the crystal's structure and ground state.", "The magnetic order is undecided, since the lowest states are too close to rank with confidence.", "The gap depends on the order: in r²SCAN+rVV10 and on the same k-points, another state, with opposed spins and no net moment, has a gap that is 0.09 eV wider."]}, "run_times": {"this_property": ["HSE06 single point with band energies, 3 runs (11 atoms, 3×3×3 k-mesh, spin-polarised): from 5.7 min to 11 min (both of those: bands at 8 k-points) on 16 vCPUs (Intel Xeon), summing to 26 min.", "PBEsol+U single point, 2 runs (11 atoms, 8 k-points, spin-polarised): 17 to 53 s each on 4 vCPUs (Intel Xeon).", "PBEsol+U search for the lowest filling of the orbitals (11 atoms, 8 k-points, spin-polarised, light settings): 38 s on 4 vCPUs (Intel Xeon).", "r²SCAN+rVV10 single point with independent-particle optics, 2 runs (11 atoms, 108 k-points, spin-polarised): 2.1 min (1 k-point for the optics, 51 empty bands) and 14 min (98 empty bands, k·p interpolation between the k-points) on 16 vCPUs (Intel Xeon).", "Together these used 11 vCPU-hours."]}}